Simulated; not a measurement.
{"formula": "Ba3AgGa", "space_group": "C2/m", "property": "orbital make-up of the electronic states", "method": {"name": "r²SCAN, with Löwdin's projections of the states", "program": "our DFT code", "known_error": "In our tests on 61 crystals, our DFT code and VASP agreed within 0.05 eV on a centre and 1 point on a share nine times in ten, but another choice of orbitals often changes a share by 10 to 60% of itself, and typically moves a centre by 0.1 eV, or by 0.3 for an early metal's d and 0.7 for a metal's p."}, "notes": ["Our DFT code projects the states on free atoms' orbitals, made orthogonal by Löwdin's method, and our own script averages over energy, so counts and shares are approximate.", "A shell's centre is the mean energy of the middle 80% of its filled states, over all its element's atoms, and its marks are the means around their 10% and 90% points. Its count includes its share of the bonds, so a formally empty shell has one too.", "Energies are from the Fermi level, and states are counted down to −12 eV, or −17 for Ba 5p, Ga 4s and Ga 4p. A shell may have gaps between its marks, so its centre is a mean and needn't be a level. Weight in a distant band can pull a mark far out, and the centre too.", "Densities of states are of both spins, and are converged to about 5%, except beside narrow peaks and in dips. Those at the Fermi level are averaged over about 0.1 eV, so beside a steep edge they take in its tail.", "The rest of the states lies in shells that aren't named, such as most elements' outer s, or in no orbital, as between the atoms. Most metals' empty p shells aren't projected on, so their neighbours' counts and shares take in part of that weight.", "The empty d shell of Ba is projected on for the shares, and not for the counts.", "The d shell of Ba is wide enough to take in part of the neighbours' states, so its weight at the Fermi level can be too high.", "These states are calculated without spin–orbit coupling, which would split Ba 5p.", "The remaining notes are on the crystal's structure and ground state.", "r²SCAN can give a metal moments that are too large, or that the real one lacks, and can choose the wrong order."], "caution": "The crystal's structure or ground state is in some doubt; see the notes after the results.", "structure": {"cell": {"a": 19.76, "b": 4.449, "c": 10.087, "beta": 99.94}, "sites": [["Ba", "4i", 0.0642, 0, 0.3435], ["Ba", "4i", 0.2189, 0, 0.6964], ["Ba", "4i", 0.4002, 0, 0.0413], ["Ag", "4i", 0.4345, 0, 0.4001], ["Ga", "4i", 0.2279, 0, 0.0457]], "relaxed_in": "r²SCAN", "starting_structure": "a calculated one from the Alexandria database"}, "values": {"filled_shells": {"Ba 5p": {"electrons_per_atom": 6.0, "centre_eV": -14.49, "lower_mark_eV": -14.7, "upper_mark_eV": -14.2}, "Ag 4d": {"electrons_per_atom": 9.9, "centre_eV": -4.86, "lower_mark_eV": -5.2, "upper_mark_eV": -4.6}, "Ga 4s": {"electrons_per_atom": 1.4, "centre_eV": -5.86, "lower_mark_eV": -7.7, "upper_mark_eV": -2.9}, "Ga 4p": {"electrons_per_atom": 2.9, "centre_eV": -1.67, "lower_mark_eV": -7.2, "upper_mark_eV": -0.4}}, "states_at_the_fermi_level_per_eV_per_atom": 0.79, "mean_states_per_eV_per_atom_in_ranges_from_the_fermi_level": {"−1.5 to 0 eV": 0.66, "−0.3 to 0 eV": 0.76, "0 to 0.3 eV": 0.96, "0 to 1.5 eV": 1.16}, "shares_at_the_fermi_level_percent": {"Ba 5d": 67, "Ga 4p": 12, "Ga 4s": 1, "the rest": 19}, "states_at_the_fermi_level_per_eV_per_atom_of_its_element": {"Ba 5d": 0.88, "Ag 4d": 0.018, "Ga 4s": 0.044, "Ga 4p": 0.49}}, "ground_state": {"method": "r²SCAN", "program": "our DFT code", "energy_above_hull_meV_per_atom": 46, "magnetic_order": "ferrimagnetic", "kind_of_order_is_decided_in_this_method": false}, "notes_on_the_results": {"notes": ["Within 1.5 eV of the Fermi level the density of states, per eV and atom and averaged over about 0.1 eV, is highest (1.49) at +0.80 eV. Within 1.5 eV of the Fermi level it is lowest (0.36) at −1.30 eV.", "The remaining notes are on the crystal's structure and ground state.", "The magnetic order is undecided, since the lowest states are too close to rank with confidence."]}, "run_times": {"this_property": ["Our DFT code, r²SCAN single point with density of states, with its SCF unconverged, 2 runs (10 atoms, 256 k-points, 1,575-point k-mesh for the density of states, spin-polarised): 7.6 to 8.4 min each on 16 vCPUs (Intel Xeon).", "Our DFT code, r²SCAN single point with density of states, 2 runs (10 atoms, 256 k-points, 1,575-point k-mesh for the density of states, spin-polarised): 8.9 to 11 min each on 32 vCPUs (Intel Xeon).", "Together these used 15 vCPU-hours.", "Of these, the runs added for the analysis of the shells (methods run: r²SCAN) used 6.8 vCPU-hours.", "Of these, the runs added for the analysis of the Fermi level (methods run: r²SCAN) used 7.9 vCPU-hours.", "A calculation may also rest on runs that weren't added for it."]}}